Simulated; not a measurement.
{"formula": "La6Ir3Pt", "space_group": "P2_1/m", "property": "plasma frequency and Fermi velocity", "method": {"name": "r²SCAN", "program": "The DFT code and BoltzTraP2 26.3.1", "known_error": "In our tests on 28 metals, its plasma frequencies missed the measured ones by 13% in the median and were mostly too high, most of all in the magnets Fe and FeSn, at 1.7 and 2.6 times the measured."}, "notes": ["BoltzTraP2 interpolated the bands from 1955 irreducible k-points. The sums over the Fermi surface are at 300 K, without spin–orbit coupling. The plasma frequency is Drude's, unscreened. All electrons are taken to have one mean free path λ, which isn't calculated. Correlations that make electrons heavier are left out."], "structure": {"cell": {"a": 12.138, "b": 4.226, "c": 12.102, "beta": 109.9}, "sites": [["La", "2e", 0.0514, 0.25, 0.4011], ["La", "2e", 0.1028, 0.25, 0.9435], ["La", "2e", 0.3907, 0.25, 0.5503], ["La", "2e", 0.5691, 0.25, 0.9022], ["La", "2e", 0.7273, 0.25, 0.2389], ["La", "2e", 0.7686, 0.25, 0.7308], ["Ir", "2e", 0.0579, 0.25, 0.1695], ["Ir", "2e", 0.3399, 0.25, 0.9218], ["Ir", "2e", 0.7957, 0.25, 0.4946], ["Pt", "2e", 0.4395, 0.25, 0.3117]], "relaxed_in": "r²SCAN", "starting_structure": "a calculated one from the Alexandria database"}, "values": {"plasma_frequency_eV": 2.01, "rms_fermi_velocity_1e5_m_per_s": 2.69, "resistivity_times_mean_free_path_1e-16_ohm_m2": 35.3, "lowest_plasma_frequency_eV": 1.92, "highest_plasma_frequency_eV": 2.1, "resistivity_times_mean_free_path_along_best_axis_1e-16_ohm_m2": 33.5, "resistivity_times_mean_free_path_along_worst_axis_1e-16_ohm_m2": 39.3}, "ground_state": {"method": "r²SCAN", "program": "dft", "energy_above_hull_meV_per_atom": 3, "magnetic_order": "none"}, "notes_on_the_results": {"notes": ["The plasma frequency is 2.10 eV at 16° from the normal to the ab plane, 2.01 along b and 1.92 at 16° from a, with a root mean square of 2.01. On their own k-mesh, these sums have 0.62 states per eV and atom at the Fermi level.", "The resistivity times λ is 33.5 × 10⁻¹⁶ Ω m² at 8° from the normal to the ab plane, 33.8 along b and 39.3 at 8° from a, with a harmonic mean of 35.3."]}, "run_times": {"this_property": ["r²SCAN single point with band energies, 12 runs (20 atoms, 84 k-points): from 22 s (bands at 44 k-points) to 2.3 min (bands at 652 k-points) on 16 vCPUs, summing to 16 min.", "BoltzTraP2, band interpolation and Boltzmann transport, 5 runs (20 atoms, 9 bands): from 2 s (44 irreducible k-points) to 16 s (1,955 irreducible k-points) on 4 vCPUs, summing to 29 s.", "Together these used 4.4 vCPU-hours."]}}